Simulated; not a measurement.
{"formula": "Sr2BiAmO6", "space_group": "P2_1/c", "property": "band gap", "method": {"name": "HSE06, without phonons or spin–orbit coupling", "program": "our DFT code", "known_error": "We have no test on such magnets, and in our tests on four magnetic dioxides of actinides HSE06 missed the measured gap by 0.3 eV on average."}, "notes": ["Whether the gap is direct is judged in the zone of the magnetic cell, which is twice as large as the crystal's primitive cell and folds its bands.", "With americium this gap may depend on the code: in our one test, of its diiodide, VASP's was 0.4 eV narrower than our DFT code's.", "Spin–orbit coupling, which is left out, splits a partly filled f shell, and may change this gap markedly.", "The remaining notes are on the crystal's structure and ground state.", "Nearly all the compounds of Am from which the hull is built are copies of like elements' compounds, so a missing competing phase is likelier than usual.", "A partly filled 5f shell has several states in r²SCAN, and a calculation can end in one that is up to 0.1 eV per atom above the lowest, with another gap and another ranking of the magnetic orders. In our tests against measurement, r²SCAN bound trivalent americium too weakly, by about 0.8 eV for each Am atom, and tetravalent by 0.4. So it can make americium divalent where it really isn't.", "The ground state's moments on americium are the spins alone, without the orbital moments that spin–orbit coupling brings. In trivalent americium, the usual kind, the orbital moment cancels the spin, so americium may really have no moment.", "r²SCAN puts the filled 5f levels of americium too high and the empty ones too low, so the real gap may be much wider than r²SCAN's, as it was by 1.5 to 2 eV in our tests of three dioxides.", "r²SCAN can choose the wrong magnetic order, or give one to a crystal that really has none."], "caution": "The crystal's structure or ground state is in some doubt; see the notes after the results.", "structure": {"cell": {"a": 5.972, "b": 6.147, "c": 10.403, "beta": 125}, "sites": [["Sr", "4e", 0.2356, 0.0495, 0.7489], ["Bi", "2a", 0, 0, 0], ["Am", "2d", 0.5, 0, 0.5], ["O", "4e", 0.1593, 0.1935, 0.4478], ["O", "4e", 0.2497, 0.7133, 0.4407], ["O", "4e", 0.366, 0.0428, 0.2604]], "relaxed_in": "r²SCAN", "starting_structure": "a guess, made by putting other elements into another crystal's structure, with its cell estimated from like compounds, by learned potentials and a fit to DFT's volumes"}, "values": {"band_gap_eV": 1.52, "gap_type": "direct", "least_direct_gap_eV": 1.52, "band_gap_with_spin_orbit_eV": null}, "ground_state": {"method": "r²SCAN", "program": "our DFT code", "energy_above_hull_meV_per_atom": 0, "band_gap_eV": 0.98, "band_gap_with_spin_orbit_eV": 0.87, "magnetic_order": "antiferromagnetic"}, "notes_on_the_results": {"notes": ["HSE06 with spin–orbit coupling isn't set up here for magnets. The change that the coupling makes in r²SCAN would leave a gap of 1.41 eV, but what it does to this partly filled shell there needn't hold in HSE06.", "The remaining notes are on the crystal's structure and ground state.", "The ground state's band edges weren't searched for again with spin–orbit coupling, so its gap with that may be too wide."]}, "run_times": {"this_property": ["Our DFT code, HSE06 single point with band energies (40 atoms, 12 k-points, bands at 5 k-points, spin-polarised): 30 min on 32 vCPUs (Intel Xeon).", "Our DFT code, PBEsol+U single point, 6 runs (40 atoms, 9 k-points, spin-polarised): 49 s to 11 min each on 4 vCPUs (Intel Xeon), summing to 27 min.", "Our DFT code, PBEsol+U search for the lowest filling of the orbitals (40 atoms, 9 k-points, spin-polarised, light settings): 8.1 min on 4 vCPUs (Intel Xeon).", "Our DFT code, HSE06 single point with band energies, with its SCF unconverged, 2 runs (40 atoms, 12 k-points, bands at 5 k-points, spin-polarised): 8.1 to 20 min each on 32 vCPUs (Intel Xeon).", "Together these used 33 vCPU-hours."]}}